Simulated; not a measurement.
{"formula": "C10H13NO3", "space_group": "P-1", "property": "refractive index and optical absorption", "method": {"name": "r²SCAN+rVV10 by independent particles, moved to HSE06's gap, without excitons, local fields, phonons or spin–orbit coupling", "program": "dft", "known_error": "In our tests on three crystals of molecules or rare-gas atoms the refractive index was 6 to 9% too high, partly because their relaxed cells are denser than the measured ones."}, "notes": ["Local fields, which are strong in a molecule or a molecular ion, would lower the index most along its bonds, and can halve the birefringence, though they hardly changed a carbonate's.", "The onsets rest on HSE06's gap, which is too narrow in such crystals, and leave out excitons, which lower a real edge and so take back much of that error, or reverse it. In our two tests, that gap lay 0.3 and 0.4 eV above the measured edge of absorption.", "Coordinates of k are in the reciprocal axes of the conventional cell.", "The remaining notes are on the crystal's structure and ground state.", "In a crystal of molecules, the gap in r²SCAN+rVV10 was typically 35 to 45% narrower than by G₀W₀ in our tests."], "structure": {"cell": {"a": 6.517, "b": 8.689, "c": 8.918, "alpha": 107.02, "beta": 109.54, "gamma": 93.6}, "sites": [["C", "2i", 0.1199, 0.0282, 0.2033], ["C", "2i", 0.1549, 0.7634, 0.3552], ["C", "2i", 0.1708, 0.6417, 0.4263], ["C", "2i", 0.2092, 0.0599, 0.3889], ["C", "2i", 0.2215, 0.9299, 0.4569], ["C", "2i", 0.2551, 0.681, 0.6025], ["C", "2i", 0.2834, 0.2169, 0.5016], ["C", "2i", 0.305, 0.9655, 0.6347], ["C", "2i", 0.3222, 0.8415, 0.7068], ["C", "2i", 0.3639, 0.2487, 0.6753], ["H", "2i", 0.0491, 0.0413, 0.856], ["H", "2i", 0.0923, 0.7316, 0.219], ["H", "2i", 0.1177, 0.1433, 0.1776], ["H", "2i", 0.1153, 0.5154, 0.3441], ["H", "2i", 0.1213, 0.36, 0.0699], ["H", "2i", 0.2198, 0.9574, 0.1416], ["H", "2i", 0.2011, 0.543, 0.9813], ["H", "2i", 0.2914, 0.7151, 0.99], ["H", "2i", 0.2818, 0.32, 0.4567], ["H", "2i", 0.2666, 0.5856, 0.659], ["H", "2i", 0.319, 0.3036, 0.013], ["H", "2i", 0.3883, 0.8754, 0.8428], ["H", "2i", 0.4257, 0.3706, 0.7671], ["O", "2i", 0.1562, 0.6322, 0.9371], ["O", "2i", 0.2715, 0.3964, 0.0784], ["O", "2i", 0.4433, 0.1595, 0.9044], ["N", "2i", 0.3716, 0.1276, 0.7397]], "relaxed_in": "r²SCAN+rVV10", "starting_structure": "a measured one from the Crystallography Open Database"}, "values": {"refractive_index_at_long_wavelengths": 1.85, "electronic_permittivity": 3.42, "refractive_index_at_589_nm": 1.94, "refractive_index_at_589_nm_by_polarisation": {"at 3° from a": 1.57, "at 9° from b": 2.09, "nearly perpendicular to the ab plane": 2.12}, "birefringence_at_long_wavelengths": 0.437, "birefringence_at_589_nm": 0.556, "abbe_number": 11, "onset_of_direct_absorption_at_1_per_μm_eV": 3.36, "onset_above_band_gap_eV": 0.09, "onset_of_direct_absorption_at_10_per_μm_eV": 3.43, "direct_absorption_at_589_nm_per_μm": 0, "efficiency_of_an_ideal_solar_cell_0.5_μm_thick_by_direct_absorption_percent": 1.8}, "ground_state": {"method": "r²SCAN+rVV10", "program": "dft", "energy_above_hull_meV_per_atom": 186, "magnetic_order": "none"}, "notes_on_the_results": {"notes": ["Every transition is moved up by 0.71 eV, which makes the least direct gap 3.36 eV, as in HSE06. The band gap in HSE06 is 3.28 eV, and without phonons nothing is absorbed between the two.", "The transition across r²SCAN+rVV10's least direct gap, at the zone-boundary point k = (0, 0, 0.5), is weak: its Kane energy 2|p|²/m is 0.96 eV, as a mean over polarisations. The first transition at that point whose mean Kane energy is 1 eV or more lies 0.95 eV higher. But absorption is strong just above that gap, so the transition across the least direct gap doesn't describe the edge.", "Some polarisation reaches 1 per μm at 3.36 eV, and at 3.57 eV all of them do, a spread of 0.21 eV. The first polarisation lies at 18° from c and the last at 5° from a, 87° apart.", "Up to 10 eV, the mean ε₂, smoothed by 0.1 eV, has 5 peaks, of which the lowest in energy and the most prominent are 4.4 at 3.7 eV, 5.5 at 4.8 eV, 2.9 at 5.9 eV and 1.0 at 8.1 eV.", "The remaining notes are on the crystal's structure and ground state.", "Its volume ends 6% smaller than in the measured structure from which it began. The calculation leaves out thermal and zero-point expansion."]}, "run_times": {"this_property": ["HSE06 single point with band energies (54 atoms, 36 k-points, bands at 6 k-points): 38 s on 32 vCPUs (Intel Xeon).", "r²SCAN+rVV10 single point with independent-particle optics (54 atoms, 48 k-points, 24-point k-mesh for the optics, 194 bands, k·p interpolation between the k-points): 76 s on 16 vCPUs (Intel Xeon).", "r²SCAN+rVV10 single point with independent-particle optics (54 atoms, 48 k-points, 1 k-point for the optics, 73 empty bands): 44 s on 16 vCPUs (Intel Xeon).", "Together these used 52 vCPU-minutes."]}}